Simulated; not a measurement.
{"formula": "LaAg(SeO4)2", "space_group": "P-1", "property": "surface energy and band edges", "of": {"face": "(0 0 1)", "termination": "O, with O at 0.57 Å and O at 0.77 Å beneath it as cut"}, "method": {"name": "r²SCAN on a slab, with HSE06 for the band edges that are marked so", "program": "dft", "known_error": "In our tests on ten faces, ionisation energies were on average 0.4 eV off in HSE06 and 0.8 in r²SCAN, and up to 1.1 and 1.7 too low (MgO), and seven faces' affinities 0.3 and 0.4 eV off on average, and up to 0.9 and 1.2; the surface energy is untested."}, "notes": ["The band edges are the crystal's own, and leave out the face's states in the gap.", "The cut breaks 8.3 La–O (2.56 to 2.65 Å) bonds per nm², for the two new faces together.", "The slab is bare and stoichiometric. A learned potential (PET-OMat) chose its cut and starting positions, from which r²SCAN relaxed it, with its middle held. A reconstruction may have been missed.", "The remaining notes are on the crystal's structure and ground state.", "r²SCAN puts Cu's and Ag's filled d levels too high, so such a compound's gap is typically 0.8 to 1.5 eV too narrow, and can close."], "structure": {"cell": {"a": 6.705, "b": 7.208, "c": 7.426, "alpha": 81.69, "beta": 82.12, "gamma": 89.16}, "sites": [["Ag", "2i", 0.0679, 0.1867, 0.2106], ["La", "2i", 0.3552, 0.6953, 0.304], ["Se", "2i", 0.1344, 0.3143, 0.715], ["Se", "2i", 0.4303, 0.7863, 0.7906], ["O", "2i", 0.0012, 0.8509, 0.345], ["O", "2i", 0.0325, 0.5183, 0.2562], ["O", "2i", 0.255, 0.241, 0.8897], ["O", "2i", 0.2833, 0.8052, 0.9831], ["O", "2i", 0.2867, 0.7879, 0.6271], ["O", "2i", 0.3209, 0.3883, 0.5492], ["O", "2i", 0.4061, 0.0394, 0.264], ["O", "2i", 0.4412, 0.4077, 0.1812]], "relaxed_in": "r²SCAN", "starting_structure": "a guess, made by putting other elements into another crystal's structure, and relaxing or resizing it with learned potentials", "slab": {"atoms": 72, "thickness_A": 21.8, "surface_cell": {"a": 6.7, "b": 7.21, "gamma": 89.2}}}, "values": {"surface_energy_J_per_m2": 0.36, "ionisation_energy_eV": 6.91, "electron_affinity_eV": 4.03, "ionisation_energy_hse06_eV": 7.93, "electron_affinity_hse06_eV": 3.64, "gap_at_face_eV": 2.48, "filled_surface_states_above_valence_top_eV": 0.4, "tensile_surface_stress_averaged_over_directions_N_per_m": 0.1, "outer_atoms_move_out_from_slab_middle_A": {"O": 0.04}}, "ground_state": {"method": "r²SCAN", "program": "dft", "energy_above_hull_meV_per_atom": 0, "magnetic_order": "none"}, "notes_on_the_results": {"notes": ["Another cut of this face gives 0.32 J/m²."]}, "run_times": {"this_property": ["The learned potential PET-OMat, first guess at the structure, which DFT may not use (24 atoms): 11 s on 4 vCPUs (AMD EPYC).", "The learned potential PET-OMat, screening and relaxations of candidate slabs, 3 runs (at most 128 atoms): from 4.1 min (1 face) to 16 min (14 faces) on 16 vCPUs (AMD EPYC), summing to 25 min.", "r²SCAN relaxation in a fixed cell, 8 runs (cell with vacuum): from 4.6 min (48 atoms, 9 k-points, 8 steps) to 19 min (120 atoms, 6 k-points, 6 steps) on 16 vCPUs, summing to 70 min.", "r²SCAN single point, 15 runs: from 11 s (24 atoms, 36 k-points) to 3.5 min (120 atoms, 6 k-points, cell with vacuum) on 16 vCPUs, summing to 12 min.", "r²SCAN single point with band energies, 5 runs: from 14 s (24 atoms, 36 k-points, bands at 1 k-point) to 35 min (120 atoms, 6 k-points, bands at 17 k-points, cell with vacuum) on 16 vCPUs (AMD EPYC), summing to 44 min.", "r²SCAN single point with band energies (24 atoms, 3×3×3 k-mesh, bands at 1 k-point): 37 s on 4 vCPUs (Intel Xeon).", "HSE06 single point, 4 runs: from 4.7 min (24 atoms, 36 k-points) to 19 min (48 atoms, 4 k-points, cell with vacuum) on 16 vCPUs, summing to 56 min.", "HSE06 single point (72 atoms, 4 k-points, cell with vacuum): 58 min on 32 vCPUs (Intel Xeon).", "Together these used 86 vCPU-hours.", "These runs were for 4 cuts of its faces together."]}}